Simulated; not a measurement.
{"formula": "TmNiGe2", "space_group": "Cmcm", "property": "optical response and colour of a metal", "method": {"name": "r²SCAN", "program": "our DFT code", "known_error": "In our tests on 21 metals, its reflectance near 633 nm missed the measured one by 4 percentage points in the median, but by 19 to 28 in copper, TiN and AuAl₂, and in an earlier test by 38 in VN."}, "notes": ["The spectrum is that of independent particles, without local fields or spin–orbit coupling. The free electrons' damping isn't calculated, but taken as 0.1 eV. The transitions between bands are smeared by 0.1 eV, and their lifetimes, which would smooth peaks and dips, are left out.", "A reflectance is a flat surface's at normal incidence, and the colour is that of its mirror reflection in daylight. They and ε are means over polarisations. The film is free-standing and has that mean ε, and the sunlight is AM1.5G. The sphere is far smaller than the wavelength, and a value for a range is a mean over photon energy.", "The 4f electrons of Tm are held in the core, so every transition from or to them is missing.", "The lowest plasmon is taken as the first energy at which ε₁ rises through zero with an ε₂ under 2, or under 5 if that zero is sharp. The strongest peak of energy loss can lie far higher. Over 8 eV ε₁ often grazes zero, so the plasmon can be many eV wide, and another zero could have counted. Its energy hasn't been tested against measurement.", "The remaining notes are on the crystal's structure and ground state.", "A real form can lie above another if it is made at high pressure or temperature. DFT can also misrank two forms, as r²SCAN puts rutile above anatase, and hcp Co above bcc.", "Tm is calculated as trivalent, with its 4f electrons held in the core, so their moment and levels are left out. Its PAW file is pslibrary's, regenerated with an added f projector that was set by agreement with VASP."], "caution": "The crystal's structure or ground state is in some doubt; see the notes after the results.", "values": {"unscreened_plasma_energy_of_free_electrons_eV": 4.71, "least_unscreened_plasma_energy_over_polarisations_eV": 3.59, "polarisation_of_plasmon_and_onset": "along a", "lowest_plasmon_eV": 17.02, "interband_onset_eV": null, "reflectance_percent": {"450 nm": 48, "550 nm": 48, "633 nm": 49, "650 nm": 49}, "permittivity_at_633_nm": {"ε1": 3.2, "ε2": 16}, "interband_ε2": {"0.5 eV": 43, "0.75 eV": 39, "1 eV": 27, "1.25 eV": 21, "1.5 eV": 18, "2 eV": 16, "3 eV": 14, "5 eV": 11}, "colour_CIELAB": {"L*": 75, "a*": 0, "b*": 0, "C*": 0}, "sunlight_absorbed_by_an_opaque_piece_percent": 44, "daylight_through_a_10_nm_film_percent": 27, "width_of_hyperbolic_range_eV": 0.0, "absorption_of_a_small_sphere_in_water_um2_per_um3": {"400 to 700 nm": 15, "700 to 1350 nm": 6.8}, "mean_interband_ε2_from_800_to_2500_nm": 29}, "structure": {"cell": {"a": 3.995, "b": 16.76, "c": 4.079}, "sites": [["Tm", "4c", 0, 0.108, 0.25], ["Ni", "4c", 0, 0.3237, 0.25], ["Ge", "4c", 0, 0.4589, 0.25], ["Ge", "4c", 0, 0.7485, 0.25]], "relaxed_in": "r²SCAN", "starting_structure": "a calculated one from the Materials Project"}, "ground_state": {"method": "r²SCAN", "program": "our DFT code", "energy_above_hull_meV_per_atom": 14, "magnetic_order_without_4f_moments": "none"}, "notes_on_the_results": {"notes": ["The free electrons' plasma energy is 4.71 eV (5.2 along a, 3.6 along b and 5.2 along c). The plasmon is given for light polarised along a, where the crystal conducts best. That polarisation's ε₁ first rises through zero at 1.77 eV, but with an ε₂ of 13 that is too damped to count as a plasmon. The lowest zero that is sharp, or has little loss, is the plasmon at 17.02 eV.", "For light polarised along a, the ε₂ of the transitions between bands is already over 1 at 0.3 eV, the lowest energy that is looked at, so no onset is given. A clear window, in which it stays under 1 just above the plasmon, is looked for only where the plasmon lies under 5 eV.", "At 633 nm, by axis, ε is 3.0 + 12i along a, 11 + 22i along b and −3.9 + 14i along c. Depending on the polarisation, it reflects 42% along a, 50% along b and 54% along c, a contrast of 12 points.", "The absorption of a small sphere of it in water has no strong, clear peak between 0.5 and 5 eV, but rises to 45 μm² per μm³ by 5 eV. The sphere's plasmon needs ε₁ near −3.5 and a small ε₂.", "From 3.78 eV to 5.00 eV, ε₁ is negative for one polarisation and positive for another, and that is the widest of several such stretches. But to count as hyperbolic it has to be larger in size than ε₂ in both, and no such range is 0.05 eV wide. Within that stretch it comes nearest at 4.48 eV, where ε is 2.6 + 11i along a, −2.5 + 11i along b and 1.4 + 12i along c.", "The remaining notes are on the crystal's structure and ground state.", "The crystal lies 14 meV per atom above another structure of this formula, one from the Materials Project in space group Immm."]}, "run_times": {"this_property": ["Our DFT code, r²SCAN single point with independent-particle optics (8 atoms, 540 k-points, 61 empty bands): 22 min on 4 vCPUs (AMD EPYC)."]}}